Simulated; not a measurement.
{"formula": "Tl3MnAl2Te6", "space_group": "C2/m", "property": "electric field gradients and quadrupole couplings", "method": {"name": "r²SCAN+rVV10", "program": "dft", "known_error": "In our tests on 74 crystals, none a known magnet or with a U, 83 quadrupole couplings lay typically 10% from the measured ones, but small ones can be far off, and in four salts with nearly degenerate d orbitals Fe's Mössbauer splittings were mostly 1.6 to 3 times too large."}, "notes": ["The gradients are for atoms at rest. Vzz is the tensor's principal value of largest size. A coupling is the size of eQVzz/h, for the isotope's tabulated quadrupole moment Q (Stone, IAEA, INDC(NDS)-0833, 2021). A site's number counts its element's sites in the structure's order.", "Spin–orbit coupling is left out, which can move the gradients at and beside Tl and Te. In our tests it moved some heavy elements' by next to nothing, and Bi's in Bi₂Se₃ by over half.", "We haven't compared a gradient at Tl1 and Tl2 with measurement, so the known error doesn't cover it.", "The gradients are those of the magnetic state, whose order, uneven filling of the orbitals or slight distortion can give a site a gradient or an asymmetry that the structure's symmetry forbids. Where it makes a site's atoms differ, the largest is given. An NQR line leaves out the hyperfine field of that order, which would split it.", "The remaining notes are on the crystal's structure and ground state.", "r²SCAN+rVV10 can give a metal moments that are too large, or that the real one lacks, and can choose the wrong order."], "caution": "Some of these results are doubtful; see the notes after them.", "values": {"sites": {"Tl1": {"Vzz_1e21_V_per_m2": -8.97, "asymmetry": 0.27}, "Tl2": {"Vzz_1e21_V_per_m2": -7.29, "asymmetry": 0.35}, "Mn": {"Vzz_1e21_V_per_m2": 0.11, "asymmetry": 0.01, "isotope": "55Mn", "quadrupole_coupling_size_MHz": 0.864, "highest_NQR_line_MHz": 0.259}, "Al": {"Vzz_1e21_V_per_m2": 0.23, "asymmetry": 0.34, "Vzz_axis": "at 65° to its shortest bond (to Te)", "isotope": "27Al", "quadrupole_coupling_size_MHz": 0.806, "highest_NQR_line_MHz": 0.236}, "Te1": {"Vzz_1e21_V_per_m2": 7.15, "asymmetry": 0.53}, "Te2": {"Vzz_1e21_V_per_m2": 6.42, "asymmetry": 0.97}}}, "structure": {"cell": {"a": 7.155, "b": 12.416, "c": 8.122, "beta": 106.88}, "sites": [["Tl", "2a", 0, 0, 0], ["Tl", "4g", 0, 0.3335, 0], ["Mn", "2d", 0, 0.5, 0.5], ["Al", "4h", 0, 0.167, 0.5], ["Te", "4i", 0.2268, 0, 0.6947], ["Te", "8j", 0.2353, 0.3303, 0.6967]], "relaxed_in": "r²SCAN+rVV10", "starting_structure": "a calculated one from the Alexandria database"}, "ground_state": {"method": "r²SCAN+rVV10", "program": "dft", "energy_above_hull_meV_per_atom": 81, "magnetic_order": "ferromagnetic"}, "notes_on_the_results": {"notes": ["By Löwdin's projections, Al's p orbital along the axis of Vzz holds 0.64 electrons, and the two across it 0.65 each on average. These counts move charge from anions to cations, so they compare only between sites with like neighbours, and to about 0.03 electron. In our tests an imbalance of under 0.2 electron followed the gradient poorly.", "At Tl1, Tl2, Mn, Te1 and Te2, a coarser mesh of k-points may change the gradient by up to a quarter, or by 0.04 × 10²¹ V/m² where it is small.", "Where the asymmetry is near 1, Vzz's sign and axis say little."]}, "run_times": {"this_property": ["r²SCAN+rVV10 single point with electric field gradients, 2 runs (12 atoms, spin-polarised): 77 s (294 k-points) and 5.0 min (567 k-points) on 16 vCPUs (Intel Xeon).", "r²SCAN+rVV10 single point (12 atoms, 288 k-points, spin-polarised): 3.0 min on 16 vCPUs (Intel Xeon).", "Together these used 2.5 vCPU-hours."]}}